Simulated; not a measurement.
{"formula": "Ba4InBi4", "space_group": "P4_2/nmc", "property": "relaxed structure and formation energy", "method": {"name": "r²SCAN+rVV10", "program": "our DFT code"}, "notes": ["A learned potential took the relaxation's first steps, and DFT finished it. No distortion of lower symmetry was looked for, except any that an order of spins or orbitals brings, so the crystal may be unstable against one.", "The hull is built from a list of measured and predicted phases of these elements, in the same method. Most of those were relaxed by a learned potential and then loosely by DFT, which in a few left the potential's cell as it was.", "Without spin–orbit coupling, which lowers free atoms of Tl, Pb, Bi and Po, the cohesive energy is too high.", "The states at the Fermi level are averaged over about 0.1 eV.", "The formation energy is relative to bcc Ba, fcc In and rhombohedral Bi.", "Our list of phases has no other structure of this formula, so none was compared."], "values": {"formation_energy_eV_per_atom": -0.971, "energy_above_hull_meV_per_atom": 50, "cohesive_energy_eV_per_atom": 3.39, "band_gap_eV": 0.0, "states_at_fermi_level_per_eV_per_atom": 0.53, "unenhanced_sommerfeld_coefficient_mJ_per_K2_per_mol_of_atoms": 1.25, "density_g_per_cm3": 6.49, "volume_Å3_per_atom": 42.66, "magnetic_order": "none", "formation_energy_with_spin_orbit_eV_per_atom": -0.999, "band_gap_with_spin_orbit_eV": 0.0, "states_at_fermi_level_with_spin_orbit_per_eV_per_atom": 0.39, "dimensions_of_bonding": 3, "is_polar": false, "nearest_neighbours_Å": {"In–Bi": 2.93, "Ba–In": 3.48}, "neighbours": {"Ba": "1 In at 3.48 Å and 6 Bi at 3.58 to 3.80 Å", "In": "4 Bi at 2.93 Å and 4 Ba at 3.48 Å", "Bi": "1 In at 2.93 Å and 6 Ba at 3.58 to 3.80 Å"}, "lowest_mixture_of_other_formulas": [{"formula": "Ba3InBi3", "space_group": "Pnma", "share_of_atoms": 0.778, "formation_energy_eV_per_atom": -0.997, "structure_is_by_analogy": true}, {"formula": "Ba11Bi10", "space_group": "Immm", "share_of_atoms": 0.179, "formation_energy_eV_per_atom": -1.142, "structure_is_by_analogy": true}, {"formula": "Ba2Bi3", "space_group": "Immm", "share_of_atoms": 0.043, "formation_energy_eV_per_atom": -0.952, "structure_is_from": "the Materials Project"}], "energy_above_that_mixture_meV_per_atom": 50}, "structure": {"origin_choice": 2, "cell": {"a": 10.212, "c": 7.363}, "sites": [["Ba", "8g", 0.25, 0.0135, 0.5487], ["In", "2a", 0.75, 0.25, 0.75], ["Bi", "8g", 0.25, 0.5094, 0.034]], "relaxed_in": "r²SCAN+rVV10", "before_relaxation": {"source": "a calculated one from the Alexandria database", "space_group": "P4_2/nmc", "origin_choice": 2, "cell": {"a": 10.341, "c": 7.462}, "sites": [["Ba", "8g", 0.25, 0.0129, 0.5483], ["In", "2a", 0.75, 0.25, 0.75], ["Bi", "8g", 0.25, 0.5089, 0.0329]]}}, "notes_on_the_results": {"notes": ["The values with spin–orbit coupling rest on a further run, with no atom moved. All the others leave it out. In our tests on six compounds, our DFT code and VASP differed by 0.01 eV per atom on average in the coupling's effect on the formation energy. The coupling's change in the states at the Fermi level is only rough, above all near a band's edge, since its tetrahedra aren't corrected for the bands' curvature.", "The relaxed crystal is itself among the listed phases, one from Alexandria.", "No lower state came from starting with parallel or opposed spins."], "on_the_method": {"known_error": "On compounds with a large volume per atom in our tests, it missed measured formation enthalpies by 0.06 eV per atom and volumes by 1.7% on average. Its competing phases and elements may have used any of our builds. Put on one zero, their energies agreed within 0.13 meV per atom in nine of ten, but about one magnetic run in fifty ended in another state."}}, "run_times": {"relaxation_and_ground_state": ["The learned potential PET-MAD, first guess at the structure, which DFT may not use (18 atoms): 14 s on 4 vCPUs (AMD EPYC).", "Our DFT code, r²SCAN+rVV10 single point, 8 runs (18 atoms, spin-polarised): from 11 s (3×3×3 k-mesh) to 23 s (54 k-points, light settings) on 16 vCPUs (AMD EPYC), summing to 2.3 min.", "Our DFT code, r²SCAN+rVV10 single point (18 atoms, 54 k-points, light settings): 24 s on 4 vCPUs (AMD EPYC).", "Our DFT code, r²SCAN+rVV10 relaxation, 2 runs (18 atoms): 23 s (175 k-points, 2 steps) and 26 s (54 k-points, 6 steps) on 16 vCPUs (AMD EPYC).", "Our DFT code, r²SCAN+rVV10 single point with band energies (18 atoms, 72 k-points, bands at 60 k-points): 28 s on 16 vCPUs (AMD EPYC).", "Our DFT code, r²SCAN+rVV10 single point with density of states (18 atoms, 36 k-points, 288-point k-mesh for the density of states): 19 s on 16 vCPUs (AMD EPYC).", "Our DFT code, r²SCAN+rVV10+SOC single point with density of states (18 atoms, 36 k-points, 288-point k-mesh for the density of states): 51 s on 16 vCPUs (AMD EPYC).", "Together these used 78 vCPU-minutes."]}}